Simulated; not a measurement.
{"formula": "KSnI2Br", "space_group": "P2_1/m", "property": "electric field gradients and quadrupole couplings", "method": {"name": "r²SCAN+rVV10", "program": "dft", "known_error": "In our tests on 74 crystals, 83 quadrupole couplings of various elements lay typically 10% from the measured ones, and within 25% four times in five, though small ones can be far off."}, "notes": ["The gradients are for atoms at rest. Vzz is the tensor's principal value of largest size. A coupling is the size of eQVzz/h, for the isotope's tabulated quadrupole moment Q (Stone, IAEA, INDC(NDS)-0833, 2021).", "Spin–orbit coupling is left out, which can move the gradients at and beside Sn and I. In our tests it moved some heavy elements' by next to nothing, and Bi's in Bi₂Se₃ by over half.", "The remaining notes are on the crystal's structure and ground state.", "The gap of a halide in r²SCAN+rVV10 is typically 25 to 35% too narrow, by our tests."], "caution": "Some of these results are doubtful; see the notes after them.", "structure": {"cell": {"a": 5.947, "b": 8.598, "c": 8.525, "beta": 109.34}, "sites": [["K", "2e", 0.1816, 0.25, 0.3511], ["Sn", "2e", 0.4815, 0.25, 0.9567], ["I", "4f", 0.3435, 0.508, 0.7008], ["Br", "2e", 0.9325, 0.25, 0.9494]], "relaxed_in": "r²SCAN+rVV10", "starting_structure": "a calculated one, made by putting other elements into a structure from the Materials Project or the Crystallography Open Database and relaxing it with the learned potential PET-OMat"}, "values": {"sites": {"K": {"Vzz_1e21_V_per_m2": -0.75, "asymmetry": 0.09, "isotope": "39K", "quadrupole_coupling_size_MHz": 1.09, "highest_NQR_line_MHz": 0.546}, "Sn": {"Vzz_1e21_V_per_m2": -6.57, "asymmetry": 0.06}, "I": {"Vzz_1e21_V_per_m2": 23.1, "asymmetry": 0.8, "isotope": "127I", "quadrupole_coupling_size_MHz": 384, "highest_NQR_line_MHz": 105}, "Br": {"Vzz_1e21_V_per_m2": 29.0, "asymmetry": 0.15, "Vzz_axis": "along a (towards a neighbouring Sn)", "isotope": "79Br", "quadrupole_coupling_size_MHz": 216, "highest_NQR_line_MHz": 109}}}, "ground_state": {"method": "r²SCAN+rVV10", "program": "dft", "energy_above_hull_meV_per_atom": 44, "magnetic_order": "none"}, "notes_on_the_results": {"notes": ["By Löwdin's projections, Br's p orbital along the axis of Vzz holds 1.60 electrons, and the two across it 1.93 each on average. These counts move charge from anions to cations, so they compare only between sites with like neighbours, and to about 0.03 electron. In our tests such counts followed large changes of a gradient, but not always those of about 10%.", "Where the asymmetry is near 1, Vzz's sign and axis say little."]}, "run_times": {"this_property": ["r²SCAN+rVV10 single point with electric field gradients (10 atoms, 108 k-points): 7 s on 16 vCPUs (AMD EPYC).", "r²SCAN+rVV10 single point (10 atoms, 108 k-points): 17 s on 16 vCPUs (Intel Xeon).", "Together these used 6.4 vCPU-minutes."]}}